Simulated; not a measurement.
{"formula": "TlMnCl3", "space_group": "Pm-3m", "property": "relaxed structure and ground state", "method": {"name": "r²SCAN", "program": "dft", "spin_orbit_shift_from": {"band gap": "r²SCAN+SOC", "formation energy": "r²SCAN+SOC"}, "in_general": "The crystal is relaxed with density functional theory in a plane-wave PAW code, using r²SCAN, a meta-GGA functional, with spin. DFT starts from a learned potential's guess (PET-MAD or PET-OMat) where that lies near the starting structure, and from the starting structure too where the guess goes far. A few collinear magnetic orders are tried wherever a moment survives, and the relaxation keeps the starting symmetry unless such an order lowers it. All this is at 0 K, for perfectly ordered crystals, without zero-point energy, spin–orbit coupling, a Hubbard U or long-range dispersion forces."}, "structure": {"cell": {"a": 5.003}, "sites": [["Tl", "1a", 0, 0, 0], ["Mn", "1b", 0.5, 0.5, 0.5], ["Cl", "3c", 0, 0.5, 0.5]], "relaxed_in": "r²SCAN", "starting_structure": "a calculated one from the Materials Project", "before_relaxation": {"space_group": "Pm-3m", "cell": {"a": 5.069}, "sites": [["Tl", "1a", 0, 0, 0], ["Mn", "1b", 0.5, 0.5, 0.5], ["Cl", "3c", 0, 0.5, 0.5]]}}, "values": {"volume_Å3_per_atom": 25.05, "density_g_per_cm3": 4.85, "formation_energy_eV_per_atom": -1.47, "cohesive_energy_eV_per_atom": 3.31, "band_gap_eV": 3.67, "least_direct_gap_eV": 3.67, "formation_energy_with_spin_orbit_eV_per_atom": -1.43, "band_gap_with_spin_orbit_eV": 3.44, "magnetic_order": "antiferromagnetic", "net_spin_moment_μB_per_formula_unit": 0.0, "largest_atomic_spin_moment_μB": 4.37}, "notes_on_the_results": {"notes": ["Relaxed TlMnCl₃: space group Pm-3m, 5 atoms in the primitive cell, 25.05 Å³ per atom, 4.85 g/cm³", "Neighbours: Tl has 12 Cl at 3.54 Å [TlCl₁₂ cuboctahedron]. Mn has 6 Cl at 2.50 Å [MnCl₆ octahedron]. Cl has 2 Mn at 2.50 Å (180° apart) and 4 Tl at 3.54 Å.", "Formation energy: −1.470 eV per atom, from hcp Tl (space group P6_3/mmc), antiferromagnetic δ-Mn (space group Im-3m, lower in r²SCAN than its usual form) and Cl₂ molecules.", "Magnetism: antiferromagnetic, with no net moment. Spins are opposed in all of the Mn–Mn pairs at 5.00 Å and in none at 7.08 Å. The spins form alternating (111) layers, 2.9 Å apart. The pairs that Cl bridges at over 140° are Mn–Cl–Mn at 5.00 Å (180°), all opposed. The moments within atomic spheres, whose radii are about 0.4 of each atom's shortest bond and so grow with it, are Mn ±4.37 μB.", "This is the lowest state found from four collinear starts. On the structure relaxed from parallel spins, rougher runs with fewer k-points give the states these energies in meV per Mn, by the share of Mn–Mn pairs that are opposed: this order (all at 5.02 Å), −72; 2/3 at 5.02 Å, −52; 1/3 at 5.02 Å, −28; parallel, 0. With each relaxed and with the full k-points, this state lies 74 meV per Mn below parallel spins.", "Band gap (r²SCAN): 3.67 eV, direct. That is in the zone of the magnetic cell, which is twice as large as the crystal's primitive cell and folds its bands.", "Band gap in r²SCAN, with spin–orbit coupling: 3.44 eV, against 3.67 eV without it.", "Spin moments in μB with the coupling (and without it, on the same k-mesh), started from the ground state's own along c: Mn 4.37 (4.37). Orbital moments aren't counted.", "In r²SCAN the coupling raises the formation energy by 0.040 eV per atom, to −1.430."]}, "run_times": {"this_calculation": ["The learned potential PET-OMat, first guess at the structure, which DFT may not use (5 atoms): 7 s on 4 vCPUs (AMD EPYC).", "r²SCAN single point, 7 runs (spin-polarised): from 3 s (5 atoms, 5×5×5 k-mesh) to 5 s (10 atoms, 32 k-points, light settings) on 4 vCPUs (AMD EPYC), summing to 27 s.", "r²SCAN relaxation, 3 runs (spin-polarised): from 5 s (5 atoms, 500 k-points, 2 steps) to 8 s (10 atoms, 4×4×4 k-mesh, 4 steps) on 4 vCPUs (AMD EPYC), summing to 19 s.", "r²SCAN relaxation (10 atoms, 6×6×6 k-mesh, spin-polarised, 2 steps): 4 s on 16 vCPUs (AMD EPYC).", "r²SCAN single point with band energies, 2 runs (10 atoms, 6×6×6 k-mesh, spin-polarised): 6 s (bands at 3 k-points) and 9 s (bands at 20 k-points) on 4 vCPUs (AMD EPYC).", "r²SCAN+SOC single point with band energies (10 atoms, 3×3×3 k-mesh, bands at 6 k-points): 44 s on 4 vCPUs (AMD EPYC).", "r²SCAN+SOC single point with band energies (10 atoms, 3×3×3 k-mesh, with a search for the band edges over many further k-points): 56 s on 16 vCPUs (AMD EPYC).", "Together these used 23 vCPU-minutes."]}}